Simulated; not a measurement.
{"series": "The ions of TaCl₅₋ₙ(NH2)ₙ, in the gas", "what_changes": "the number of Cl ligands that NH2 replaces, n", "about": "These values are gathered from the members' own records, and the series may have further members that aren't given here. A pair of members is compared in the methods that have both. The methods disagree on it if two put it in opposite orders, each by more than any stated margin, and it's otherwise too close to tell if one is within that margin. Signs are counted likewise. A percentage is null where the mean size is within the margin. Agreement between methods doesn't show that they're right.", "quantities": [{"quantity": "the vertical ionisation energy, in eV", "methods_and_checks": ["Single points in PySCF, in a triple-zeta basis with diffuse functions (quadruple zeta for CCSD(T)), on ωB97X-D3(BJ) structures, with a shared spin–orbit shift and, unless the value is vertical, zero-point energy. A member may never have been made. The check that follows covers only the members that are marked as within it. On 24 measured vertical ionisation energies of transition metals' compounds (d⁰ and d¹⁰ halides and oxides, metallocenes and two carbonyls), ωB97M-V is off by a mean of 0.22 eV (2.3%), which passes the limit of 5% that was set beforehand, as do its trends."], "members": [{"member": "TaCl5", "ωB97M-V": 11.37, "PBE0-D3(BJ)": 10.91, "r²SCAN-D4": 10.59, "B2GP-PLYP-D3(BJ)": 11.3, "CCSD(T)": 11.32}, {"member": "TaCl4(NH2)", "ωB97M-V": 10.7, "PBE0-D3(BJ)": 10.41, "r²SCAN-D4": 10.21, "B2GP-PLYP-D3(BJ)": 10.65, "CCSD(T)": 10.73}, {"member": "Ta(NH2)5", "ωB97M-V": 8.5, "PBE0-D3(BJ)": 8.04, "r²SCAN-D4": 7.74, "B2GP-PLYP-D3(BJ)": 8.36, "CCSD(T)": 8.41}], "agreement": {"margin": 0.05, "all methods": {"on_each_member's_sign": {"agree": 3, "disagree": 0}, "on_each_pair's_order": {"agree": 3, "disagree": 0}}, "PBE0-D3(BJ) against ωB97M-V": {"on_each_member's_sign": {"agree": 3, "disagree": 0}, "on_each_pair's_order": {"agree": 3, "disagree": 0}, "mean_difference": -0.403, "mean_absolute_difference_as_percent_of_the_mean_size": 4.0, "mean_absolute_difference_in_changes_between_members_as_percent_of_their_mean_size": 5.9}, "r²SCAN-D4 against ωB97M-V": {"on_each_member's_sign": {"agree": 3, "disagree": 0}, "on_each_pair's_order": {"agree": 3, "disagree": 0}, "mean_difference": -0.677, "mean_absolute_difference_as_percent_of_the_mean_size": 6.6, "mean_absolute_difference_in_changes_between_members_as_percent_of_their_mean_size": 10.1}, "B2GP-PLYP-D3(BJ) against ωB97M-V": {"on_each_member's_sign": {"agree": 3, "disagree": 0}, "on_each_pair's_order": {"agree": 3, "disagree": 0}, "mean_difference": -0.0867, "mean_absolute_difference_as_percent_of_the_mean_size": 0.9, "mean_absolute_difference_in_changes_between_members_as_percent_of_their_mean_size": 3.1}, "CCSD(T) against ωB97M-V": {"on_each_member's_sign": {"agree": 3, "disagree": 0}, "on_each_pair's_order": {"agree": 3, "disagree": 0}, "mean_difference": -0.0367, "mean_absolute_difference_as_percent_of_the_mean_size": 0.6, "mean_absolute_difference_in_changes_between_members_as_percent_of_their_mean_size": 4.2}}}, {"quantity": "the adiabatic ionisation energy, in eV", "methods_and_checks": ["Single points in PySCF, in a triple-zeta basis with diffuse functions (quadruple zeta for CCSD(T)), on ωB97X-D3(BJ) structures, with a shared spin–orbit shift and, unless the value is vertical, zero-point energy. A member may never have been made. Each ion has the lowest form that any start reached. Other isomers weren't searched for, and may lie lower. The check that follows covers only the members that are marked as within it. On 23 measured adiabatic ionisation energies of transition metals' compounds (small oxides, carbonyls, Cp compounds and three monofluorides), ωB97M-V is off by a mean of 0.22 eV (2.9%), which passes the limit of 5% that was set beforehand, as do its trends."], "members": [{"member": "TaCl5", "ωB97M-V": 10.29, "PBE0-D3(BJ)": 10.12, "r²SCAN-D4": 10.08, "B2GP-PLYP-D3(BJ)": 10.24, "CCSD(T)": 10.32}, {"member": "TaCl4(NH2)", "ωB97M-V": 9.53, "PBE0-D3(BJ)": 9.37, "r²SCAN-D4": 9.29, "B2GP-PLYP-D3(BJ)": 9.45, "CCSD(T)": 9.53}, {"member": "Ta(NH2)5", "ωB97M-V": 7.64, "PBE0-D3(BJ)": 7.44, "r²SCAN-D4": 7.36, "B2GP-PLYP-D3(BJ)": 7.59, "CCSD(T)": 7.68}], "agreement": {"margin": 0.05, "all methods": {"on_each_member's_sign": {"agree": 3, "disagree": 0}, "on_each_pair's_order": {"agree": 3, "disagree": 0}}, "PBE0-D3(BJ) against ωB97M-V": {"on_each_member's_sign": {"agree": 3, "disagree": 0}, "on_each_pair's_order": {"agree": 3, "disagree": 0}, "mean_difference": -0.177, "mean_absolute_difference_as_percent_of_the_mean_size": 1.9, "mean_absolute_difference_in_changes_between_members_as_percent_of_their_mean_size": 1.5}, "r²SCAN-D4 against ωB97M-V": {"on_each_member's_sign": {"agree": 3, "disagree": 0}, "on_each_pair's_order": {"agree": 3, "disagree": 0}, "mean_difference": -0.243, "mean_absolute_difference_as_percent_of_the_mean_size": 2.7, "mean_absolute_difference_in_changes_between_members_as_percent_of_their_mean_size": 2.6}, "B2GP-PLYP-D3(BJ) against ωB97M-V": {"on_each_member's_sign": {"agree": 3, "disagree": 0}, "on_each_pair's_order": {"agree": 3, "disagree": 0}, "mean_difference": -0.06, "mean_absolute_difference_as_percent_of_the_mean_size": 0.7, "mean_absolute_difference_in_changes_between_members_as_percent_of_their_mean_size": 1.1}, "CCSD(T) against ωB97M-V": {"on_each_member's_sign": {"agree": 3, "disagree": 0}, "on_each_pair's_order": {"agree": 3, "disagree": 0}, "mean_difference": 0.0233, "mean_absolute_difference_as_percent_of_the_mean_size": 0.3, "mean_absolute_difference_in_changes_between_members_as_percent_of_their_mean_size": 1.5}}}, {"quantity": "the adiabatic electron affinity, in eV", "methods_and_checks": ["Single points in PySCF, in a triple-zeta basis with diffuse functions (quadruple zeta for CCSD(T)), on ωB97X-D3(BJ) structures, with a shared spin–orbit shift and, unless the value is vertical, zero-point energy. A member may never have been made. Each ion has the lowest form that any start reached. Other isomers weren't searched for, and may lie lower. The check that follows covers only the members that are marked as within it. On 36 measured adiabatic electron affinities of transition metals' compounds (mostly oxides and carbonyls, with only two halides), ωB97M-V is off by a mean of 0.20 eV (9.8%), which passes the limit of 12% that was set beforehand, as do its trends."], "members": [{"member": "TaCl5", "ωB97M-V": 2.74, "PBE0-D3(BJ)": 2.5, "r²SCAN-D4": 2.35, "B2GP-PLYP-D3(BJ)": 2.47, "CCSD(T)": 2.59}, {"member": "TaCl4(NH2)", "ωB97M-V": 2.32, "PBE0-D3(BJ)": 2.12, "r²SCAN-D4": 1.98, "B2GP-PLYP-D3(BJ)": 2.09, "CCSD(T)": 2.2}, {"member": "Ta(NH2)5", "ωB97M-V": 0.05, "PBE0-D3(BJ)": -0.08, "r²SCAN-D4": -0.17, "B2GP-PLYP-D3(BJ)": -0.08, "CCSD(T)": 0.06}], "agreement": {"margin": 0.05, "all methods": {"on_each_member's_sign": {"agree": 2, "disagree": 1}, "on_each_pair's_order": {"agree": 3, "disagree": 0}}, "PBE0-D3(BJ) against ωB97M-V": {"on_each_member's_sign": {"agree": 2, "disagree": 0, "too_close_to_tell": 1}, "on_each_pair's_order": {"agree": 3, "disagree": 0}, "mean_difference": -0.19, "mean_absolute_difference_as_percent_of_the_mean_size": 11.2, "mean_absolute_difference_in_changes_between_members_as_percent_of_their_mean_size": 4.1}, "r²SCAN-D4 against ωB97M-V": {"on_each_member's_sign": {"agree": 2, "disagree": 0, "too_close_to_tell": 1}, "on_each_pair's_order": {"agree": 3, "disagree": 0}, "mean_difference": -0.317, "mean_absolute_difference_as_percent_of_the_mean_size": 18.6, "mean_absolute_difference_in_changes_between_members_as_percent_of_their_mean_size": 6.3}, "B2GP-PLYP-D3(BJ) against ωB97M-V": {"on_each_member's_sign": {"agree": 2, "disagree": 0, "too_close_to_tell": 1}, "on_each_pair's_order": {"agree": 3, "disagree": 0}, "mean_difference": -0.21, "mean_absolute_difference_as_percent_of_the_mean_size": 12.3, "mean_absolute_difference_in_changes_between_members_as_percent_of_their_mean_size": 5.2}, "CCSD(T) against ωB97M-V": {"on_each_member's_sign": {"agree": 2, "disagree": 0, "too_close_to_tell": 1}, "on_each_pair's_order": {"agree": 3, "disagree": 0}, "mean_difference": -0.0867, "mean_absolute_difference_as_percent_of_the_mean_size": 5.5, "mean_absolute_difference_in_changes_between_members_as_percent_of_their_mean_size": 5.9}}}, {"quantity": "the peak of the total cross section for ionisation by electrons, in Å²", "methods_and_checks": ["The binary-encounter-Bethe (BEB) model, on PySCF's Hartree–Fock orbitals with its threshold moved to DFT's ionisation energy, or on G₀W₀'s levels from ωB97X-D3(BJ). Both have core potentials beyond Ne. On 1 measured peak cross section of a transition metal's compound, BEB on Hartree–Fock's levels is off by 0.30 Å² (2.0%), but that is too few to judge."], "members": [{"member": "TaCl5", "BEB on Hartree–Fock's levels": 18.2, "BEB on G₀W₀'s levels": 21.0}, {"member": "TaCl4(NH2)", "BEB on Hartree–Fock's levels": 17.9, "BEB on G₀W₀'s levels": 20.7}, {"member": "Ta(NH2)5", "BEB on Hartree–Fock's levels": 17.6, "BEB on G₀W₀'s levels": 20.7}], "agreement": {"BEB on G₀W₀'s levels against BEB on Hartree–Fock's levels": {"on_each_member's_sign": {"agree": 3, "disagree": 0}, "on_each_pair's_order": {"agree": 2, "disagree": 0, "too_close_to_tell": 1}, "mean_difference": 2.9, "mean_absolute_difference_as_percent_of_the_mean_size": 16.2, "mean_absolute_difference_in_changes_between_members_as_percent_of_their_mean_size": 50.0}}}, {"quantity": "the mean static electronic polarisability, in Å³", "methods_and_checks": ["ωB97M-V without its VV10 term, in PySCF, with all electrons in x2c-TZVPPall and diffuse functions. The polarisability is the electronic part alone, from the dipole in small static fields. The check that follows covers only the members that are marked as within it. On 16 measured polarisabilities (of hydrides, halides, three metallocenes and OsO4), ωB97M-V is off by a mean of 0.31 Å³ (3.6%), which passes the limit of 6% that was set beforehand, as do its trends."], "members": [{"member": "TaCl5", "ωB97M-V": 17.2}, {"member": "TaCl4(NH2)", "ωB97M-V": 16.4}, {"member": "Ta(NH2)5", "ωB97M-V": 14.3}]}]}